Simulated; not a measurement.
{"series": "the passivants of one O vacancy (at O52, a vacancy of O) in a stack of monoclinic HfO₂(001) on amorphous SiO₂, by the passivant", "what_changes": "the passivant", "about": "These values are gathered from the members' own records, and the series may have further members that aren't given here. A pair of members is compared in the methods that have both. The methods disagree on it if two put it in opposite orders, each by more than any stated margin, and it's otherwise too close to tell if one is within that margin. Signs are counted likewise. A percentage is null where the mean size is within the margin. Agreement between methods doesn't show that they're right.", "quantities": [{"quantity": "the binding energy against the free atoms or radicals, in eV, with the Fermi level at mid-gap in monoclinic HfO₂", "methods_and_checks": ["Plane-wave PAW DFT, with waves that fade out about a cutoff of 510 eV and end at 561, the one k-point (¼, ¼, ¼) and 0.01 eV of Gaussian smearing. The meta-GGA r²SCAN and the screened hybrid HSE06 each relaxed all the atoms, at a fixed lattice. The learned potential PET-MAD proposed the forms. Each defect is in its lowest held charge, and a group such as OH is whole unless a note says otherwise. A layer's band edges are calculated apart, in the same functional on a k-mesh, and lined up by the potential at its inner atoms. They are the bulk material's, and lack a thin layer's confinement, though a monolayer's are those of the lone sheet. A crystal's have r²SCAN's shift from spin–orbit coupling, which nothing else has, and a glass's lie in the tails of its bands. Against 10 measured activation energies of H₂'s reaction with dangling bonds and of the H's loss, with zero-point terms, HSE06 was 0.35 eV off on average (16% of their size). That missed our marks, but beat predicting no change between like cases. The others' mean misses were: HISS 0.36 eV (17%), r²SCAN 0.39 eV (18%). At the Si and Ge of a channel, its barriers counted from H₂ in the gas were on average 0.33 eV too low (21%), and its energies to free an H atom 0.48 eV too high (18%). Some of the measured barriers count from H₂ dissolved in the oxide, which could move that first error by 0.1 eV (6%) either way. Those are all in Si, SiGe, SiC or SiO₂, and no other material's, passivant's or step's energy was checked. r²SCAN's anharmonic X–H stretches were on average 2.6% from 12 measured ones, some of them on free surfaces. That failed our check, as it did no better between like cases than predicting no change. Against 10 measured levels of dangling bonds at Si and SiC under SiO₂, HSE06 was 0.58 eV off on average (28% of the gap). That failed our check, as it did no better between like cases than predicting no change. On Si its +1/0 levels were on average 0.31 eV too low (28%), and its 0/−1 levels 0.13 eV too high (12%). On SiC those of a C adatom over a second-layer C, which may not be the measured centre, were 2.01 eV too high (62%). Against 46 measured levels of main-group defects in bulk crystals, placed in the middle of such stacks' channels, HSE06 gave a value for 43, and was 0.13 eV off on average (7% of the gap). That missed our marks, but beat predicting no change between like cases. Against 24 measured levels of transition metals placed likewise, HSE06 was 0.18 eV off on average (13% of the gap). That passed our check. Against 9 measured levels in insulators, which are less surely assigned, HSE06 gave a value for 7, and was 0.54 eV off on average (8% of the insulator's calculated gap), mostly too low. That missed our marks, but beat predicting no change between like cases. Against 36 measured valence offsets at insulators, HSE06 was 0.73 eV off on average (36% of their size), mostly too low. That missed our marks, but beat predicting no change between like cases. HSE06's isotropic hyperfine couplings were a median of 22% from 9 measured ones. That missed our marks, but beat predicting no change between like cases. For monoclinic HfO₂(001) on amorphous SiO₂, the HSE06 barrier for holes from monoclinic HfO₂ into amorphous SiO₂, as a mean over its interfaces, is 0.44 eV (43%) under the median of 2 laboratories' measurements."], "members": [{"member": "2 F", "note": "At mid-gap HSE06 has the charge +2 when bare, and 0 with the passivant. With the passivant: In HSE06's charge +2 the stack's own anions have bonded to each other (O122–O241), which takes two holes. A level that makes such a bond may be the stack's own, and the search reaches it beside only some defects.", "HSE06": 9.45, "HISS": 9.42, "r²SCAN": 10.53}, {"member": "2 H", "note": "At mid-gap HSE06 has the charge +2 when bare, and +2 with the passivant. In HSE06's charge +4 the passivant has left the vacancy's neighbours, and bonds only to O99 and O92. That charge's energies and levels are those of the open vacancy with the passivant beside it. In HSE06's charge +3 the passivant has left the vacancy's neighbours, and bonds only to O92 and O99. That charge's energies and levels are those of the open vacancy with the passivant beside it. With the passivant: In HSE06 the far atoms' potential fits the model of charge −4 poorly, so its correction is less sure.", "HSE06": 6.1, "HISS": 6.3, "r²SCAN": 6.18}, {"member": "F", "note": "At mid-gap HSE06 has the charge +2 when bare, and +1 with the passivant.", "HSE06": 6.25, "HISS": 6.34, "r²SCAN": 6.79}, {"member": "H", "note": "At mid-gap HSE06 has the charge +2 when bare, and +1 with the passivant. In HSE06's charge +3 the passivant has left the vacancy's neighbours, and bonds only to O92. That charge's energies and levels are those of the open vacancy with the passivant beside it. In HSE06's charge +2 the passivant has left the vacancy's neighbours, and bonds only to O92. That charge's energies and levels are those of the open vacancy with the passivant beside it. With the passivant: In HSE06 these atoms have left their sites in the clean stack, by up to 1.6 Å: in charge −1, H268. The energies and levels of such a charge include that rearrangement.", "HSE06": 3.04, "HISS": 2.99, "r²SCAN": 3.36}, {"member": "N", "note": "At mid-gap HSE06 has the charge +2 when bare, and −1 with the passivant. With the passivant: In HSE06 these atoms have left their sites in the clean stack, by up to 2.4 Å: in charge +5, O241. The energies and levels of such a charge include that rearrangement. ", "HSE06": 4.8, "HISS": 4.18, "r²SCAN": 5.61}], "agreement": {"margin": 0.05, "all methods": {"on_each_member's_sign": {"agree": 5, "disagree": 0}, "on_each_pair's_order": {"agree": 9, "disagree": 0, "too_close_to_tell": 1}}, "HISS against HSE06": {"on_each_member's_sign": {"agree": 5, "disagree": 0}, "on_each_pair's_order": {"agree": 9, "disagree": 0, "too_close_to_tell": 1}, "mean_difference": -0.082, "mean_absolute_difference_as_percent_of_the_mean_size": 3.3, "mean_absolute_difference_in_changes_between_members_as_percent_of_their_mean_size": 12.5}, "r²SCAN against HSE06": {"on_each_member's_sign": {"agree": 5, "disagree": 0}, "on_each_pair's_order": {"agree": 10, "disagree": 0}, "mean_difference": 0.566, "mean_absolute_difference_as_percent_of_the_mean_size": 9.5, "mean_absolute_difference_in_changes_between_members_as_percent_of_their_mean_size": 17.4}}}, {"quantity": "the energy that passivation takes up, in eV, with atoms exchanged with their elements and the Fermi level at mid-gap in monoclinic HfO₂", "methods_and_checks": ["Plane-wave PAW DFT, with waves that fade out about a cutoff of 510 eV and end at 561, the one k-point (¼, ¼, ¼) and 0.01 eV of Gaussian smearing. The meta-GGA r²SCAN and the screened hybrid HSE06 each relaxed all the atoms, at a fixed lattice. The learned potential PET-MAD proposed the forms. Each defect is in its lowest held charge, and a group such as OH is whole unless a note says otherwise. A layer's band edges are calculated apart, in the same functional on a k-mesh, and lined up by the potential at its inner atoms. They are the bulk material's, and lack a thin layer's confinement, though a monolayer's are those of the lone sheet. A crystal's have r²SCAN's shift from spin–orbit coupling, which nothing else has, and a glass's lie in the tails of its bands. Against 10 measured activation energies of H₂'s reaction with dangling bonds and of the H's loss, with zero-point terms, HSE06 was 0.35 eV off on average (16% of their size). That missed our marks, but beat predicting no change between like cases. The others' mean misses were: HISS 0.36 eV (17%), r²SCAN 0.39 eV (18%). At the Si and Ge of a channel, its barriers counted from H₂ in the gas were on average 0.33 eV too low (21%), and its energies to free an H atom 0.48 eV too high (18%). Some of the measured barriers count from H₂ dissolved in the oxide, which could move that first error by 0.1 eV (6%) either way. Those are all in Si, SiGe, SiC or SiO₂, and no other material's, passivant's or step's energy was checked. r²SCAN's anharmonic X–H stretches were on average 2.6% from 12 measured ones, some of them on free surfaces. That failed our check, as it did no better between like cases than predicting no change. Against 10 measured levels of dangling bonds at Si and SiC under SiO₂, HSE06 was 0.58 eV off on average (28% of the gap). That failed our check, as it did no better between like cases than predicting no change. On Si its +1/0 levels were on average 0.31 eV too low (28%), and its 0/−1 levels 0.13 eV too high (12%). On SiC those of a C adatom over a second-layer C, which may not be the measured centre, were 2.01 eV too high (62%). Against 46 measured levels of main-group defects in bulk crystals, placed in the middle of such stacks' channels, HSE06 gave a value for 43, and was 0.13 eV off on average (7% of the gap). That missed our marks, but beat predicting no change between like cases. Against 24 measured levels of transition metals placed likewise, HSE06 was 0.18 eV off on average (13% of the gap). That passed our check. Against 9 measured levels in insulators, which are less surely assigned, HSE06 gave a value for 7, and was 0.54 eV off on average (8% of the insulator's calculated gap), mostly too low. That missed our marks, but beat predicting no change between like cases. Against 36 measured valence offsets at insulators, HSE06 was 0.73 eV off on average (36% of their size), mostly too low. That missed our marks, but beat predicting no change between like cases. HSE06's isotropic hyperfine couplings were a median of 22% from 9 measured ones. That missed our marks, but beat predicting no change between like cases. For monoclinic HfO₂(001) on amorphous SiO₂, the HSE06 barrier for holes from monoclinic HfO₂ into amorphous SiO₂, as a mean over its interfaces, is 0.44 eV (43%) under the median of 2 laboratories' measurements."], "members": [{"member": "2 F", "note": "At mid-gap HSE06 has the charge +2 when bare, and 0 with the passivant. With the passivant: In HSE06's charge +2 the stack's own anions have bonded to each other (O122–O241), which takes two holes. A level that makes such a bond may be the stack's own, and the search reaches it beside only some defects.", "HSE06": -7.89, "HISS": -8.13, "r²SCAN": -8.82}, {"member": "2 H", "note": "At mid-gap HSE06 has the charge +2 when bare, and +2 with the passivant. In HSE06's charge +4 the passivant has left the vacancy's neighbours, and bonds only to O99 and O92. That charge's energies and levels are those of the open vacancy with the passivant beside it. In HSE06's charge +3 the passivant has left the vacancy's neighbours, and bonds only to O92 and O99. That charge's energies and levels are those of the open vacancy with the passivant beside it. With the passivant: In HSE06 the far atoms' potential fits the model of charge −4 poorly, so its correction is less sure.", "HSE06": -1.57, "HISS": -1.77, "r²SCAN": -1.51}, {"member": "F", "note": "At mid-gap HSE06 has the charge +2 when bare, and +1 with the passivant.", "HSE06": -5.47, "HISS": -5.69, "r²SCAN": -5.93}, {"member": "H", "note": "At mid-gap HSE06 has the charge +2 when bare, and +1 with the passivant. In HSE06's charge +3 the passivant has left the vacancy's neighbours, and bonds only to O92. That charge's energies and levels are those of the open vacancy with the passivant beside it. In HSE06's charge +2 the passivant has left the vacancy's neighbours, and bonds only to O92. That charge's energies and levels are those of the open vacancy with the passivant beside it. With the passivant: In HSE06 these atoms have left their sites in the clean stack, by up to 1.6 Å: in charge −1, H268. The energies and levels of such a charge include that rearrangement.", "HSE06": -0.78, "HISS": -0.72, "r²SCAN": -1.02}, {"member": "N", "note": "At mid-gap HSE06 has the charge +2 when bare, and −1 with the passivant. With the passivant: In HSE06 these atoms have left their sites in the clean stack, by up to 2.4 Å: in charge +5, O241. The energies and levels of such a charge include that rearrangement. ", "HSE06": 0.1, "HISS": 0.51, "r²SCAN": -0.82}], "agreement": {"margin": 0.05, "all methods": {"on_each_member's_sign": {"agree": 4, "disagree": 1}, "on_each_pair's_order": {"agree": 10, "disagree": 0}}, "HISS against HSE06": {"on_each_member's_sign": {"agree": 5, "disagree": 0}, "on_each_pair's_order": {"agree": 10, "disagree": 0}, "mean_difference": -0.038, "mean_absolute_difference_as_percent_of_the_mean_size": 7.1, "mean_absolute_difference_in_changes_between_members_as_percent_of_their_mean_size": 7.6}, "r²SCAN against HSE06": {"on_each_member's_sign": {"agree": 4, "disagree": 1}, "on_each_pair's_order": {"agree": 10, "disagree": 0}, "mean_difference": -0.498, "mean_absolute_difference_as_percent_of_the_mean_size": 16.5, "mean_absolute_difference_in_changes_between_members_as_percent_of_their_mean_size": 12.9}}}, {"quantity": "the level +2/+1 with the passivant, in eV over the valence edge of monoclinic HfO₂", "methods_and_checks": ["Plane-wave PAW DFT, with waves that fade out about a cutoff of 510 eV and end at 561, the one k-point (¼, ¼, ¼) and 0.01 eV of Gaussian smearing. The meta-GGA r²SCAN and the screened hybrid HSE06 each relaxed all the atoms, at a fixed lattice. The learned potential PET-MAD proposed the forms. Each defect is in its lowest held charge, and a group such as OH is whole unless a note says otherwise. A layer's band edges are calculated apart, in the same functional on a k-mesh, and lined up by the potential at its inner atoms. They are the bulk material's, and lack a thin layer's confinement, though a monolayer's are those of the lone sheet. A crystal's have r²SCAN's shift from spin–orbit coupling, which nothing else has, and a glass's lie in the tails of its bands. Against 10 measured activation energies of H₂'s reaction with dangling bonds and of the H's loss, with zero-point terms, HSE06 was 0.35 eV off on average (16% of their size). That missed our marks, but beat predicting no change between like cases. The others' mean misses were: HISS 0.36 eV (17%), r²SCAN 0.39 eV (18%). At the Si and Ge of a channel, its barriers counted from H₂ in the gas were on average 0.33 eV too low (21%), and its energies to free an H atom 0.48 eV too high (18%). Some of the measured barriers count from H₂ dissolved in the oxide, which could move that first error by 0.1 eV (6%) either way. Those are all in Si, SiGe, SiC or SiO₂, and no other material's, passivant's or step's energy was checked. r²SCAN's anharmonic X–H stretches were on average 2.6% from 12 measured ones, some of them on free surfaces. That failed our check, as it did no better between like cases than predicting no change. Against 10 measured levels of dangling bonds at Si and SiC under SiO₂, HSE06 was 0.58 eV off on average (28% of the gap). That failed our check, as it did no better between like cases than predicting no change. On Si its +1/0 levels were on average 0.31 eV too low (28%), and its 0/−1 levels 0.13 eV too high (12%). On SiC those of a C adatom over a second-layer C, which may not be the measured centre, were 2.01 eV too high (62%). Against 46 measured levels of main-group defects in bulk crystals, placed in the middle of such stacks' channels, HSE06 gave a value for 43, and was 0.13 eV off on average (7% of the gap). That missed our marks, but beat predicting no change between like cases. Against 24 measured levels of transition metals placed likewise, HSE06 was 0.18 eV off on average (13% of the gap). That passed our check. Against 9 measured levels in insulators, which are less surely assigned, HSE06 gave a value for 7, and was 0.54 eV off on average (8% of the insulator's calculated gap), mostly too low. That missed our marks, but beat predicting no change between like cases. Against 36 measured valence offsets at insulators, HSE06 was 0.73 eV off on average (36% of their size), mostly too low. That missed our marks, but beat predicting no change between like cases. HSE06's isotropic hyperfine couplings were a median of 22% from 9 measured ones. That missed our marks, but beat predicting no change between like cases. For monoclinic HfO₂(001) on amorphous SiO₂, the HSE06 barrier for holes from monoclinic HfO₂ into amorphous SiO₂, as a mean over its interfaces, is 0.44 eV (43%) under the median of 2 laboratories' measurements."], "members": [{"member": "2 F", "note": "With the passivant: In HSE06's charge +2 the stack's own anions have bonded to each other (O122–O241), which takes two holes. A level that makes such a bond may be the stack's own, and the search reaches it beside only some defects.", "HSE06": 1.29, "HISS": 1.67, "TASK": 0.46}, {"member": "2 H", "note": "In HSE06 these two charges are never the lowest together. In HSE06's charge +4 the passivant has left the vacancy's neighbours, and bonds only to O99 and O92. That charge's energies and levels are those of the open vacancy with the passivant beside it. In HSE06's charge +3 the passivant has left the vacancy's neighbours, and bonds only to O92 and O99. That charge's energies and levels are those of the open vacancy with the passivant beside it. With the passivant: In HSE06 the far atoms' potential fits the model of charge −4 poorly, so its correction is less sure.", "HSE06": 5.14, "HISS": 5.87, "TASK": 4.91, "r²SCAN": 4.31}, {"member": "H", "note": "In HSE06 these two charges are never the lowest together. In HSE06's charge +3 the passivant has left the vacancy's neighbours, and bonds only to O92. That charge's energies and levels are those of the open vacancy with the passivant beside it. In HSE06's charge +2 the passivant has left the vacancy's neighbours, and bonds only to O92. That charge's energies and levels are those of the open vacancy with the passivant beside it. With the passivant: In HSE06 these atoms have left their sites in the clean stack, by up to 1.6 Å: in charge −1, H268. The energies and levels of such a charge include that rearrangement.", "HSE06": 1.07, "HISS": 1.56, "TASK": 0.21, "r²SCAN": 0.24}, {"member": "N", "note": "With the passivant: In HSE06 these atoms have left their sites in the clean stack, by up to 2.4 Å: in charge +5, O241. The energies and levels of such a charge include that rearrangement. ", "HSE06": 1.43, "HISS": 2.01, "TASK": 0.89, "r²SCAN": 0.72}], "agreement": {"margin": 0.05, "HISS against HSE06": {"on_each_member's_sign": {"agree": 4, "disagree": 0}, "on_each_pair's_order": {"agree": 6, "disagree": 0}, "mean_difference": 0.545, "mean_absolute_difference_as_percent_of_the_mean_size": 24.4, "mean_absolute_difference_in_changes_between_members_as_percent_of_their_mean_size": 9.2}, "TASK against HSE06": {"on_each_member's_sign": {"agree": 4, "disagree": 0}, "on_each_pair's_order": {"agree": 6, "disagree": 0}, "mean_difference": -0.615, "mean_absolute_difference_as_percent_of_the_mean_size": 27.5, "mean_absolute_difference_in_changes_between_members_as_percent_of_their_mean_size": 17.7}, "r²SCAN against HSE06": {"on_each_member's_sign": {"agree": 3, "disagree": 0}, "on_each_pair's_order": {"agree": 3, "disagree": 0}, "mean_difference": -0.79, "mean_absolute_difference_as_percent_of_the_mean_size": 31.0, "mean_absolute_difference_in_changes_between_members_as_percent_of_their_mean_size": 2.9}}}, {"quantity": "the level +1/0 with the passivant, in eV over the valence edge of monoclinic HfO₂", "methods_and_checks": ["Plane-wave PAW DFT, with waves that fade out about a cutoff of 510 eV and end at 561, the one k-point (¼, ¼, ¼) and 0.01 eV of Gaussian smearing. The meta-GGA r²SCAN and the screened hybrid HSE06 each relaxed all the atoms, at a fixed lattice. The learned potential PET-MAD proposed the forms. Each defect is in its lowest held charge, and a group such as OH is whole unless a note says otherwise. A layer's band edges are calculated apart, in the same functional on a k-mesh, and lined up by the potential at its inner atoms. They are the bulk material's, and lack a thin layer's confinement, though a monolayer's are those of the lone sheet. A crystal's have r²SCAN's shift from spin–orbit coupling, which nothing else has, and a glass's lie in the tails of its bands. Against 10 measured activation energies of H₂'s reaction with dangling bonds and of the H's loss, with zero-point terms, HSE06 was 0.35 eV off on average (16% of their size). That missed our marks, but beat predicting no change between like cases. The others' mean misses were: HISS 0.36 eV (17%), r²SCAN 0.39 eV (18%). At the Si and Ge of a channel, its barriers counted from H₂ in the gas were on average 0.33 eV too low (21%), and its energies to free an H atom 0.48 eV too high (18%). Some of the measured barriers count from H₂ dissolved in the oxide, which could move that first error by 0.1 eV (6%) either way. Those are all in Si, SiGe, SiC or SiO₂, and no other material's, passivant's or step's energy was checked. r²SCAN's anharmonic X–H stretches were on average 2.6% from 12 measured ones, some of them on free surfaces. That failed our check, as it did no better between like cases than predicting no change. Against 10 measured levels of dangling bonds at Si and SiC under SiO₂, HSE06 was 0.58 eV off on average (28% of the gap). That failed our check, as it did no better between like cases than predicting no change. On Si its +1/0 levels were on average 0.31 eV too low (28%), and its 0/−1 levels 0.13 eV too high (12%). On SiC those of a C adatom over a second-layer C, which may not be the measured centre, were 2.01 eV too high (62%). Against 46 measured levels of main-group defects in bulk crystals, placed in the middle of such stacks' channels, HSE06 gave a value for 43, and was 0.13 eV off on average (7% of the gap). That missed our marks, but beat predicting no change between like cases. Against 24 measured levels of transition metals placed likewise, HSE06 was 0.18 eV off on average (13% of the gap). That passed our check. Against 9 measured levels in insulators, which are less surely assigned, HSE06 gave a value for 7, and was 0.54 eV off on average (8% of the insulator's calculated gap), mostly too low. That missed our marks, but beat predicting no change between like cases. Against 36 measured valence offsets at insulators, HSE06 was 0.73 eV off on average (36% of their size), mostly too low. That missed our marks, but beat predicting no change between like cases. HSE06's isotropic hyperfine couplings were a median of 22% from 9 measured ones. That missed our marks, but beat predicting no change between like cases. For monoclinic HfO₂(001) on amorphous SiO₂, the HSE06 barrier for holes from monoclinic HfO₂ into amorphous SiO₂, as a mean over its interfaces, is 0.44 eV (43%) under the median of 2 laboratories' measurements."], "members": [{"member": "2 F", "note": "With the passivant: In HSE06's charge +2 the stack's own anions have bonded to each other (O122–O241), which takes two holes. A level that makes such a bond may be the stack's own, and the search reaches it beside only some defects.", "HSE06": 1.38, "HISS": 2.01, "TASK": 0.6, "r²SCAN": 0.67}, {"member": "2 H", "note": "In HSE06 these two charges are never the lowest together. In HSE06's charge +4 the passivant has left the vacancy's neighbours, and bonds only to O99 and O92. That charge's energies and levels are those of the open vacancy with the passivant beside it. In HSE06's charge +3 the passivant has left the vacancy's neighbours, and bonds only to O92 and O99. That charge's energies and levels are those of the open vacancy with the passivant beside it. With the passivant: In HSE06 the far atoms' potential fits the model of charge −4 poorly, so its correction is less sure.", "HSE06": 3.09, "HISS": 3.69, "TASK": 2.25, "r²SCAN": 2.28}, {"member": "F", "HSE06": 5.45, "HISS": 6.2, "TASK": 5.17, "r²SCAN": 4.59}, {"member": "H", "note": "In HSE06 these two charges are never the lowest together. In HSE06's charge +3 the passivant has left the vacancy's neighbours, and bonds only to O92. That charge's energies and levels are those of the open vacancy with the passivant beside it. In HSE06's charge +2 the passivant has left the vacancy's neighbours, and bonds only to O92. That charge's energies and levels are those of the open vacancy with the passivant beside it. With the passivant: In HSE06 these atoms have left their sites in the clean stack, by up to 1.6 Å: in charge −1, H268. The energies and levels of such a charge include that rearrangement.", "HSE06": 5.25, "HISS": 5.99, "TASK": 5.01, "r²SCAN": 4.41}, {"member": "N", "note": "With the passivant: In HSE06 these atoms have left their sites in the clean stack, by up to 2.4 Å: in charge +5, O241. The energies and levels of such a charge include that rearrangement. ", "HSE06": 2.05, "HISS": 2.5, "TASK": 1.27, "r²SCAN": 1.12}], "agreement": {"margin": 0.05, "HISS against HSE06": {"on_each_member's_sign": {"agree": 5, "disagree": 0}, "on_each_pair's_order": {"agree": 10, "disagree": 0}, "mean_difference": 0.634, "mean_absolute_difference_as_percent_of_the_mean_size": 18.4, "mean_absolute_difference_in_changes_between_members_as_percent_of_their_mean_size": 6.5}, "TASK against HSE06": {"on_each_member's_sign": {"agree": 5, "disagree": 0}, "on_each_pair's_order": {"agree": 10, "disagree": 0}, "mean_difference": -0.584, "mean_absolute_difference_as_percent_of_the_mean_size": 17.0, "mean_absolute_difference_in_changes_between_members_as_percent_of_their_mean_size": 15.0}, "r²SCAN against HSE06": {"on_each_member's_sign": {"agree": 5, "disagree": 0}, "on_each_pair's_order": {"agree": 10, "disagree": 0}, "mean_difference": -0.83, "mean_absolute_difference_as_percent_of_the_mean_size": 24.1, "mean_absolute_difference_in_changes_between_members_as_percent_of_their_mean_size": 4.3}}}, {"quantity": "the level 0/−1 with the passivant, in eV over the valence edge of monoclinic HfO₂", "methods_and_checks": ["Plane-wave PAW DFT, with waves that fade out about a cutoff of 510 eV and end at 561, the one k-point (¼, ¼, ¼) and 0.01 eV of Gaussian smearing. The meta-GGA r²SCAN and the screened hybrid HSE06 each relaxed all the atoms, at a fixed lattice. The learned potential PET-MAD proposed the forms. Each defect is in its lowest held charge, and a group such as OH is whole unless a note says otherwise. A layer's band edges are calculated apart, in the same functional on a k-mesh, and lined up by the potential at its inner atoms. They are the bulk material's, and lack a thin layer's confinement, though a monolayer's are those of the lone sheet. A crystal's have r²SCAN's shift from spin–orbit coupling, which nothing else has, and a glass's lie in the tails of its bands. Against 10 measured activation energies of H₂'s reaction with dangling bonds and of the H's loss, with zero-point terms, HSE06 was 0.35 eV off on average (16% of their size). That missed our marks, but beat predicting no change between like cases. The others' mean misses were: HISS 0.36 eV (17%), r²SCAN 0.39 eV (18%). At the Si and Ge of a channel, its barriers counted from H₂ in the gas were on average 0.33 eV too low (21%), and its energies to free an H atom 0.48 eV too high (18%). Some of the measured barriers count from H₂ dissolved in the oxide, which could move that first error by 0.1 eV (6%) either way. Those are all in Si, SiGe, SiC or SiO₂, and no other material's, passivant's or step's energy was checked. r²SCAN's anharmonic X–H stretches were on average 2.6% from 12 measured ones, some of them on free surfaces. That failed our check, as it did no better between like cases than predicting no change. Against 10 measured levels of dangling bonds at Si and SiC under SiO₂, HSE06 was 0.58 eV off on average (28% of the gap). That failed our check, as it did no better between like cases than predicting no change. On Si its +1/0 levels were on average 0.31 eV too low (28%), and its 0/−1 levels 0.13 eV too high (12%). On SiC those of a C adatom over a second-layer C, which may not be the measured centre, were 2.01 eV too high (62%). Against 46 measured levels of main-group defects in bulk crystals, placed in the middle of such stacks' channels, HSE06 gave a value for 43, and was 0.13 eV off on average (7% of the gap). That missed our marks, but beat predicting no change between like cases. Against 24 measured levels of transition metals placed likewise, HSE06 was 0.18 eV off on average (13% of the gap). That passed our check. Against 9 measured levels in insulators, which are less surely assigned, HSE06 gave a value for 7, and was 0.54 eV off on average (8% of the insulator's calculated gap), mostly too low. That missed our marks, but beat predicting no change between like cases. Against 36 measured valence offsets at insulators, HSE06 was 0.73 eV off on average (36% of their size), mostly too low. That missed our marks, but beat predicting no change between like cases. HSE06's isotropic hyperfine couplings were a median of 22% from 9 measured ones. That missed our marks, but beat predicting no change between like cases. For monoclinic HfO₂(001) on amorphous SiO₂, the HSE06 barrier for holes from monoclinic HfO₂ into amorphous SiO₂, as a mean over its interfaces, is 0.44 eV (43%) under the median of 2 laboratories' measurements."], "members": [{"member": "2 F", "note": "With the passivant: In HSE06's charge +2 the stack's own anions have bonded to each other (O122–O241), which takes two holes. A level that makes such a bond may be the stack's own, and the search reaches it beside only some defects.", "HSE06": 5.6, "HISS": 6.38, "TASK": 5.34, "r²SCAN": 4.75}, {"member": "2 H", "note": "In HSE06 these two charges are never the lowest together. In HSE06's charge +4 the passivant has left the vacancy's neighbours, and bonds only to O99 and O92. That charge's energies and levels are those of the open vacancy with the passivant beside it. In HSE06's charge +3 the passivant has left the vacancy's neighbours, and bonds only to O92 and O99. That charge's energies and levels are those of the open vacancy with the passivant beside it. With the passivant: In HSE06 the far atoms' potential fits the model of charge −4 poorly, so its correction is less sure.", "HSE06": 5.41, "HISS": 6.16, "TASK": 5.19, "r²SCAN": 4.57}, {"member": "F", "HSE06": 5.56, "HISS": 6.36, "TASK": 5.31, "r²SCAN": 4.72}, {"member": "H", "note": "In HSE06 these two charges are never the lowest together. In HSE06's charge +3 the passivant has left the vacancy's neighbours, and bonds only to O92. That charge's energies and levels are those of the open vacancy with the passivant beside it. In HSE06's charge +2 the passivant has left the vacancy's neighbours, and bonds only to O92. That charge's energies and levels are those of the open vacancy with the passivant beside it. With the passivant: In HSE06 these atoms have left their sites in the clean stack, by up to 1.6 Å: in charge −1, H268. The energies and levels of such a charge include that rearrangement.", "HSE06": 5.08, "HISS": 5.78, "TASK": 4.7, "r²SCAN": 4.37}, {"member": "N", "note": "With the passivant: In HSE06 these atoms have left their sites in the clean stack, by up to 2.4 Å: in charge +5, O241. The energies and levels of such a charge include that rearrangement. ", "HSE06": 2.12, "HISS": 2.83, "TASK": 1.41, "r²SCAN": 1.39}], "agreement": {"margin": 0.05, "HISS against HSE06": {"on_each_member's_sign": {"agree": 5, "disagree": 0}, "on_each_pair's_order": {"agree": 9, "disagree": 0, "too_close_to_tell": 1}, "mean_difference": 0.748, "mean_absolute_difference_as_percent_of_the_mean_size": 15.7, "mean_absolute_difference_in_changes_between_members_as_percent_of_their_mean_size": 3.6}, "TASK against HSE06": {"on_each_member's_sign": {"agree": 5, "disagree": 0}, "on_each_pair's_order": {"agree": 9, "disagree": 0, "too_close_to_tell": 1}, "mean_difference": -0.364, "mean_absolute_difference_as_percent_of_the_mean_size": 7.7, "mean_absolute_difference_in_changes_between_members_as_percent_of_their_mean_size": 14.9}, "r²SCAN against HSE06": {"on_each_member's_sign": {"agree": 5, "disagree": 0}, "on_each_pair's_order": {"agree": 9, "disagree": 0, "too_close_to_tell": 1}, "mean_difference": -0.794, "mean_absolute_difference_as_percent_of_the_mean_size": 16.7, "mean_absolute_difference_in_changes_between_members_as_percent_of_their_mean_size": 5.2}}}, {"quantity": "the level −1/−2 with the passivant, in eV over the valence edge of monoclinic HfO₂", "methods_and_checks": ["Plane-wave PAW DFT, with waves that fade out about a cutoff of 510 eV and end at 561, the one k-point (¼, ¼, ¼) and 0.01 eV of Gaussian smearing. The meta-GGA r²SCAN and the screened hybrid HSE06 each relaxed all the atoms, at a fixed lattice. The learned potential PET-MAD proposed the forms. Each defect is in its lowest held charge, and a group such as OH is whole unless a note says otherwise. A layer's band edges are calculated apart, in the same functional on a k-mesh, and lined up by the potential at its inner atoms. They are the bulk material's, and lack a thin layer's confinement, though a monolayer's are those of the lone sheet. A crystal's have r²SCAN's shift from spin–orbit coupling, which nothing else has, and a glass's lie in the tails of its bands. Against 10 measured activation energies of H₂'s reaction with dangling bonds and of the H's loss, with zero-point terms, HSE06 was 0.35 eV off on average (16% of their size). That missed our marks, but beat predicting no change between like cases. The others' mean misses were: HISS 0.36 eV (17%), r²SCAN 0.39 eV (18%). At the Si and Ge of a channel, its barriers counted from H₂ in the gas were on average 0.33 eV too low (21%), and its energies to free an H atom 0.48 eV too high (18%). Some of the measured barriers count from H₂ dissolved in the oxide, which could move that first error by 0.1 eV (6%) either way. Those are all in Si, SiGe, SiC or SiO₂, and no other material's, passivant's or step's energy was checked. r²SCAN's anharmonic X–H stretches were on average 2.6% from 12 measured ones, some of them on free surfaces. That failed our check, as it did no better between like cases than predicting no change. Against 10 measured levels of dangling bonds at Si and SiC under SiO₂, HSE06 was 0.58 eV off on average (28% of the gap). That failed our check, as it did no better between like cases than predicting no change. On Si its +1/0 levels were on average 0.31 eV too low (28%), and its 0/−1 levels 0.13 eV too high (12%). On SiC those of a C adatom over a second-layer C, which may not be the measured centre, were 2.01 eV too high (62%). Against 46 measured levels of main-group defects in bulk crystals, placed in the middle of such stacks' channels, HSE06 gave a value for 43, and was 0.13 eV off on average (7% of the gap). That missed our marks, but beat predicting no change between like cases. Against 24 measured levels of transition metals placed likewise, HSE06 was 0.18 eV off on average (13% of the gap). That passed our check. Against 9 measured levels in insulators, which are less surely assigned, HSE06 gave a value for 7, and was 0.54 eV off on average (8% of the insulator's calculated gap), mostly too low. That missed our marks, but beat predicting no change between like cases. Against 36 measured valence offsets at insulators, HSE06 was 0.73 eV off on average (36% of their size), mostly too low. That missed our marks, but beat predicting no change between like cases. HSE06's isotropic hyperfine couplings were a median of 22% from 9 measured ones. That missed our marks, but beat predicting no change between like cases. For monoclinic HfO₂(001) on amorphous SiO₂, the HSE06 barrier for holes from monoclinic HfO₂ into amorphous SiO₂, as a mean over its interfaces, is 0.44 eV (43%) under the median of 2 laboratories' measurements."], "members": [{"member": "2 F", "note": "With the passivant: In HSE06's charge +2 the stack's own anions have bonded to each other (O122–O241), which takes two holes. A level that makes such a bond may be the stack's own, and the search reaches it beside only some defects.", "HSE06": 5.65, "HISS": 6.45, "TASK": 5.46, "r²SCAN": 4.79}, {"member": "2 H", "note": "In HSE06 these two charges are never the lowest together. In HSE06's charge +4 the passivant has left the vacancy's neighbours, and bonds only to O99 and O92. That charge's energies and levels are those of the open vacancy with the passivant beside it. In HSE06's charge +3 the passivant has left the vacancy's neighbours, and bonds only to O92 and O99. That charge's energies and levels are those of the open vacancy with the passivant beside it. With the passivant: In HSE06 the far atoms' potential fits the model of charge −4 poorly, so its correction is less sure.", "HSE06": 5.14, "HISS": 5.85, "TASK": 4.74, "r²SCAN": 4.43}], "agreement": {"margin": 0.05, "HISS against HSE06": {"on_each_member's_sign": {"agree": 2, "disagree": 0}, "on_each_pair's_order": {"agree": 1, "disagree": 0}, "mean_difference": 0.755, "mean_absolute_difference_as_percent_of_the_mean_size": 14.0, "mean_absolute_difference_in_changes_between_members_as_percent_of_their_mean_size": 17.6}, "TASK against HSE06": {"on_each_member's_sign": {"agree": 2, "disagree": 0}, "on_each_pair's_order": {"agree": 1, "disagree": 0}, "mean_difference": -0.295, "mean_absolute_difference_as_percent_of_the_mean_size": 5.5, "mean_absolute_difference_in_changes_between_members_as_percent_of_their_mean_size": 41.2}, "r²SCAN against HSE06": {"on_each_member's_sign": {"agree": 2, "disagree": 0}, "on_each_pair's_order": {"agree": 1, "disagree": 0}, "mean_difference": -0.785, "mean_absolute_difference_as_percent_of_the_mean_size": 14.6, "mean_absolute_difference_in_changes_between_members_as_percent_of_their_mean_size": 29.4}}}, {"quantity": "the level +4/+3 with the passivant, in eV over the valence edge of monoclinic HfO₂", "methods_and_checks": ["Plane-wave PAW DFT, with waves that fade out about a cutoff of 510 eV and end at 561, the one k-point (¼, ¼, ¼) and 0.01 eV of Gaussian smearing. The meta-GGA r²SCAN and the screened hybrid HSE06 each relaxed all the atoms, at a fixed lattice. The learned potential PET-MAD proposed the forms. Each defect is in its lowest held charge, and a group such as OH is whole unless a note says otherwise. A layer's band edges are calculated apart, in the same functional on a k-mesh, and lined up by the potential at its inner atoms. They are the bulk material's, and lack a thin layer's confinement, though a monolayer's are those of the lone sheet. A crystal's have r²SCAN's shift from spin–orbit coupling, which nothing else has, and a glass's lie in the tails of its bands. Against 10 measured activation energies of H₂'s reaction with dangling bonds and of the H's loss, with zero-point terms, HSE06 was 0.35 eV off on average (16% of their size). That missed our marks, but beat predicting no change between like cases. The others' mean misses were: HISS 0.36 eV (17%), r²SCAN 0.39 eV (18%). At the Si and Ge of a channel, its barriers counted from H₂ in the gas were on average 0.33 eV too low (21%), and its energies to free an H atom 0.48 eV too high (18%). Some of the measured barriers count from H₂ dissolved in the oxide, which could move that first error by 0.1 eV (6%) either way. Those are all in Si, SiGe, SiC or SiO₂, and no other material's, passivant's or step's energy was checked. r²SCAN's anharmonic X–H stretches were on average 2.6% from 12 measured ones, some of them on free surfaces. That failed our check, as it did no better between like cases than predicting no change. Against 10 measured levels of dangling bonds at Si and SiC under SiO₂, HSE06 was 0.58 eV off on average (28% of the gap). That failed our check, as it did no better between like cases than predicting no change. On Si its +1/0 levels were on average 0.31 eV too low (28%), and its 0/−1 levels 0.13 eV too high (12%). On SiC those of a C adatom over a second-layer C, which may not be the measured centre, were 2.01 eV too high (62%). Against 46 measured levels of main-group defects in bulk crystals, placed in the middle of such stacks' channels, HSE06 gave a value for 43, and was 0.13 eV off on average (7% of the gap). That missed our marks, but beat predicting no change between like cases. Against 24 measured levels of transition metals placed likewise, HSE06 was 0.18 eV off on average (13% of the gap). That passed our check. Against 9 measured levels in insulators, which are less surely assigned, HSE06 gave a value for 7, and was 0.54 eV off on average (8% of the insulator's calculated gap), mostly too low. That missed our marks, but beat predicting no change between like cases. Against 36 measured valence offsets at insulators, HSE06 was 0.73 eV off on average (36% of their size), mostly too low. That missed our marks, but beat predicting no change between like cases. HSE06's isotropic hyperfine couplings were a median of 22% from 9 measured ones. That missed our marks, but beat predicting no change between like cases. For monoclinic HfO₂(001) on amorphous SiO₂, the HSE06 barrier for holes from monoclinic HfO₂ into amorphous SiO₂, as a mean over its interfaces, is 0.44 eV (43%) under the median of 2 laboratories' measurements."], "members": [{"member": "2 H", "note": "In HSE06 these two charges are never the lowest together. In HSE06's charge +4 the passivant has left the vacancy's neighbours, and bonds only to O99 and O92. That charge's energies and levels are those of the open vacancy with the passivant beside it. In HSE06's charge +3 the passivant has left the vacancy's neighbours, and bonds only to O92 and O99. That charge's energies and levels are those of the open vacancy with the passivant beside it. With the passivant: In HSE06 the far atoms' potential fits the model of charge −4 poorly, so its correction is less sure.", "HSE06": 3.4, "HISS": 3.95, "TASK": 3.15, "r²SCAN": 2.64}, {"member": "N", "note": "In HSE06 these two charges are never the lowest together. With the passivant: In HSE06 these atoms have left their sites in the clean stack, by up to 2.4 Å: in charge +5, O241. The energies and levels of such a charge include that rearrangement. ", "HSE06": 0.83, "HISS": 1.28, "TASK": -0.18, "r²SCAN": -0.1}], "agreement": {"margin": 0.05, "HISS against HSE06": {"on_each_member's_sign": {"agree": 2, "disagree": 0}, "on_each_pair's_order": {"agree": 1, "disagree": 0}, "mean_difference": 0.5, "mean_absolute_difference_as_percent_of_the_mean_size": 23.6, "mean_absolute_difference_in_changes_between_members_as_percent_of_their_mean_size": 3.9}, "TASK against HSE06": {"on_each_member's_sign": {"agree": 1, "disagree": 1}, "on_each_pair's_order": {"agree": 1, "disagree": 0}, "mean_difference": -0.63, "mean_absolute_difference_as_percent_of_the_mean_size": 29.8, "mean_absolute_difference_in_changes_between_members_as_percent_of_their_mean_size": 29.6}, "r²SCAN against HSE06": {"on_each_member's_sign": {"agree": 1, "disagree": 1}, "on_each_pair's_order": {"agree": 1, "disagree": 0}, "mean_difference": -0.845, "mean_absolute_difference_as_percent_of_the_mean_size": 40.0, "mean_absolute_difference_in_changes_between_members_as_percent_of_their_mean_size": 6.6}}}, {"quantity": "the level +3/+2 with the passivant, in eV over the valence edge of monoclinic HfO₂", "methods_and_checks": ["Plane-wave PAW DFT, with waves that fade out about a cutoff of 510 eV and end at 561, the one k-point (¼, ¼, ¼) and 0.01 eV of Gaussian smearing. The meta-GGA r²SCAN and the screened hybrid HSE06 each relaxed all the atoms, at a fixed lattice. The learned potential PET-MAD proposed the forms. Each defect is in its lowest held charge, and a group such as OH is whole unless a note says otherwise. A layer's band edges are calculated apart, in the same functional on a k-mesh, and lined up by the potential at its inner atoms. They are the bulk material's, and lack a thin layer's confinement, though a monolayer's are those of the lone sheet. A crystal's have r²SCAN's shift from spin–orbit coupling, which nothing else has, and a glass's lie in the tails of its bands. Against 10 measured activation energies of H₂'s reaction with dangling bonds and of the H's loss, with zero-point terms, HSE06 was 0.35 eV off on average (16% of their size). That missed our marks, but beat predicting no change between like cases. The others' mean misses were: HISS 0.36 eV (17%), r²SCAN 0.39 eV (18%). At the Si and Ge of a channel, its barriers counted from H₂ in the gas were on average 0.33 eV too low (21%), and its energies to free an H atom 0.48 eV too high (18%). Some of the measured barriers count from H₂ dissolved in the oxide, which could move that first error by 0.1 eV (6%) either way. Those are all in Si, SiGe, SiC or SiO₂, and no other material's, passivant's or step's energy was checked. r²SCAN's anharmonic X–H stretches were on average 2.6% from 12 measured ones, some of them on free surfaces. That failed our check, as it did no better between like cases than predicting no change. Against 10 measured levels of dangling bonds at Si and SiC under SiO₂, HSE06 was 0.58 eV off on average (28% of the gap). That failed our check, as it did no better between like cases than predicting no change. On Si its +1/0 levels were on average 0.31 eV too low (28%), and its 0/−1 levels 0.13 eV too high (12%). On SiC those of a C adatom over a second-layer C, which may not be the measured centre, were 2.01 eV too high (62%). Against 46 measured levels of main-group defects in bulk crystals, placed in the middle of such stacks' channels, HSE06 gave a value for 43, and was 0.13 eV off on average (7% of the gap). That missed our marks, but beat predicting no change between like cases. Against 24 measured levels of transition metals placed likewise, HSE06 was 0.18 eV off on average (13% of the gap). That passed our check. Against 9 measured levels in insulators, which are less surely assigned, HSE06 gave a value for 7, and was 0.54 eV off on average (8% of the insulator's calculated gap), mostly too low. That missed our marks, but beat predicting no change between like cases. Against 36 measured valence offsets at insulators, HSE06 was 0.73 eV off on average (36% of their size), mostly too low. That missed our marks, but beat predicting no change between like cases. HSE06's isotropic hyperfine couplings were a median of 22% from 9 measured ones. That missed our marks, but beat predicting no change between like cases. For monoclinic HfO₂(001) on amorphous SiO₂, the HSE06 barrier for holes from monoclinic HfO₂ into amorphous SiO₂, as a mean over its interfaces, is 0.44 eV (43%) under the median of 2 laboratories' measurements."], "members": [{"member": "2 H", "note": "In HSE06 these two charges are never the lowest together. In HSE06's charge +4 the passivant has left the vacancy's neighbours, and bonds only to O99 and O92. That charge's energies and levels are those of the open vacancy with the passivant beside it. In HSE06's charge +3 the passivant has left the vacancy's neighbours, and bonds only to O92 and O99. That charge's energies and levels are those of the open vacancy with the passivant beside it. With the passivant: In HSE06 the far atoms' potential fits the model of charge −4 poorly, so its correction is less sure.", "HSE06": 0.02, "HISS": 0.45, "TASK": -1.03, "r²SCAN": -0.77}, {"member": "H", "note": "In HSE06 these two charges are never the lowest together. In HSE06's charge +3 the passivant has left the vacancy's neighbours, and bonds only to O92. That charge's energies and levels are those of the open vacancy with the passivant beside it. In HSE06's charge +2 the passivant has left the vacancy's neighbours, and bonds only to O92. That charge's energies and levels are those of the open vacancy with the passivant beside it. With the passivant: In HSE06 these atoms have left their sites in the clean stack, by up to 1.6 Å: in charge −1, H268. The energies and levels of such a charge include that rearrangement.", "HSE06": 3.47, "HISS": 4.03, "TASK": 3.2, "r²SCAN": 2.72}, {"member": "N", "note": "With the passivant: In HSE06 these atoms have left their sites in the clean stack, by up to 2.4 Å: in charge +5, O241. The energies and levels of such a charge include that rearrangement. ", "HSE06": 1.04, "HISS": 1.5, "TASK": 0.77, "r²SCAN": 0.36}], "agreement": {"margin": 0.05, "HISS against HSE06": {"on_each_member's_sign": {"agree": 2, "disagree": 0, "too_close_to_tell": 1}, "on_each_pair's_order": {"agree": 3, "disagree": 0}, "mean_difference": 0.483, "mean_absolute_difference_as_percent_of_the_mean_size": 32.0, "mean_absolute_difference_in_changes_between_members_as_percent_of_their_mean_size": 3.8}, "TASK against HSE06": {"on_each_member's_sign": {"agree": 2, "disagree": 0, "too_close_to_tell": 1}, "on_each_pair's_order": {"agree": 3, "disagree": 0}, "mean_difference": -0.53, "mean_absolute_difference_as_percent_of_the_mean_size": 35.1, "mean_absolute_difference_in_changes_between_members_as_percent_of_their_mean_size": 22.6}, "r²SCAN against HSE06": {"on_each_member's_sign": {"agree": 2, "disagree": 0, "too_close_to_tell": 1}, "on_each_pair's_order": {"agree": 3, "disagree": 0}, "mean_difference": -0.74, "mean_absolute_difference_as_percent_of_the_mean_size": 49.0, "mean_absolute_difference_in_changes_between_members_as_percent_of_their_mean_size": 3.2}}}]}